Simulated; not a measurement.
{"formula": "In2Sn", "space_group": "C2/m", "property": "orbital make-up of the electronic states", "method": {"name": "r²SCAN, with Löwdin's projections of the states", "program": "our DFT code", "known_error": "In our tests on 61 crystals, our DFT code and VASP agreed within 0.05 eV on a centre and 1 point on a share nine times in ten, but another choice of orbitals often changes a share by 10 to 60% of itself, and typically moves a centre by 0.1 eV, or by 0.3 for an early metal's d and 0.7 for a metal's p."}, "notes": ["Our DFT code projects the states on free atoms' orbitals, made orthogonal by Löwdin's method, and our own script averages over energy, so counts and shares are approximate.", "A shell's centre is the mean energy of the middle 80% of its filled states, over all its element's atoms, and its marks are the means around their 10% and 90% points. Its count includes its share of the bonds, so a formally empty shell has one too.", "Energies are from the Fermi level, and states are counted down to −17 eV. A shell may have gaps between its marks, so its centre is a mean and needn't be a level. Weight in a distant band can pull a mark far out, and the centre too.", "Densities of states are of both spins, and are converged to about 5%, except beside narrow peaks and in dips. Those at the Fermi level are averaged over about 0.1 eV, so beside a steep edge they take in its tail.", "The rest of the states lies in shells that aren't named, such as most elements' outer s, or in no orbital, as between the atoms.", "These states are calculated without spin–orbit coupling, which would split In 5p and Sn 5p.", "The remaining notes are on the crystal's structure and ground state.", "r²SCAN puts grey tin, the reference for Sn, about 0.1 eV per atom too far below white tin, the metal (against the real difference in Mehl et al., arXiv:2010.07168). So a metal's formation energy can be about 0.1 eV too high for each Sn atom, as our fit to measured intermetallics also finds, with a wide scatter. That changes its energy above the hull only where elemental Sn is a competing phase."], "caution": "The crystal's structure or ground state is in some doubt; see the notes after the results.", "structure": {"cell": {"a": 12.383, "b": 4.118, "c": 7.417, "beta": 119.82}, "sites": [["In", "4i", -0.0406, 0, 0.175], ["In", "4i", 0.3015, 0, 0.8319], ["Sn", "4i", 0.3772, 0, 0.4895]], "relaxed_in": "r²SCAN", "starting_structure": "a calculated one from the Alexandria database"}, "values": {"filled_shells": {"In 5s": {"electrons_per_atom": 1.3, "centre_eV": -4.81, "lower_mark_eV": -8.4, "upper_mark_eV": -1.3}, "In 5p": {"electrons_per_atom": 1.7, "centre_eV": -3.44, "lower_mark_eV": -8.3, "upper_mark_eV": -0.5}, "Sn 5s": {"electrons_per_atom": 1.5, "centre_eV": -6.77, "lower_mark_eV": -9.7, "upper_mark_eV": -2.2}, "Sn 5p": {"electrons_per_atom": 2.4, "centre_eV": -2.87, "lower_mark_eV": -7.3, "upper_mark_eV": -0.5}}, "states_at_the_fermi_level_per_eV_per_atom": 0.44, "mean_states_per_eV_per_atom_in_ranges_from_the_fermi_level": {"−1.5 to 0 eV": 0.51, "−0.3 to 0 eV": 0.43, "0 to 0.3 eV": 0.43, "0 to 1.5 eV": 0.44}, "shares_at_the_fermi_level_percent": {"In 5p": 49, "Sn 5p": 29, "In 5s": 15, "Sn 5s": 5, "the rest": 2}, "states_at_the_fermi_level_per_eV_per_atom_of_its_element": {"In 5s": 0.1, "In 5p": 0.32, "Sn 5s": 0.063, "Sn 5p": 0.38}}, "ground_state": {"method": "r²SCAN", "program": "our DFT code", "energy_above_hull_meV_per_atom": 62, "magnetic_order": "none"}, "notes_on_the_results": {"notes": ["Within 1.5 eV of the Fermi level the density of states, per eV and atom and averaged over about 0.1 eV, is highest (0.58) at −1.00 eV. Within 1.5 eV of the Fermi level it is lowest (0.42) at +1.00 eV.", "The remaining notes are on the crystal's structure and ground state.", "The crystal's relaxation moved far from the starting structure."]}, "run_times": {"this_property": ["Our DFT code, r²SCAN single point with density of states (6 atoms, 9×9×9 k-mesh, 17×17×17 k-mesh for the density of states): 67 s on 16 vCPUs (Intel Xeon)."]}}